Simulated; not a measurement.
{"series": "Guests as interstitials at the coincidence interface of IrAl(110) with Ta-terminated WC-type TaN(0001)", "what_changes": "the guest", "about": "These values are gathered from the members' own records, and the series may have further members that aren't given here. A pair of members is compared in the methods that have both. The methods disagree on it if two put it in opposite orders, each by more than any stated margin, and it's otherwise too close to tell if one is within that margin. Signs are counted likewise. A percentage is null where the mean size is within the margin. Agreement between methods doesn't show that they're right.", "quantities": [{"quantity": "segregation energy, in eV: the guest's lowest form at the interface less its lowest in the bulk, so negative where it's bound", "methods_and_checks": [{"for": ["H as an interstitial"], "about": "r²SCAN relaxations, from a learned potential's search, with the other methods as single points on those structures, scaled to their own lattices. They're at 0 K, with one guest in a small periodic cell. A guest is kept to its named sort of site, in the bulk too, though it may prefer another. In our tests on 6 cases at interfaces, twice the area moved the lowest segregation energy by 0.04 eV on average (8% of the mean size, and at most 0.11 eV), and the change in the work of separation by 0.07 eV on average (8% of the mean size, and at most 0.18 eV). Harder searches on other potentials found a form over 0.05 eV lower, in the bulk or at the interface, in none of 20 random cases, and on the faces in 4 of 20. None of those tests had a compound wire or SiO2. An added guest in a conducting compound has many forms. Too few measurements could be compared to pass or fail our segregation energies at interfaces. Against the only one, a loosely measured enthalpy at Al's interface with Al₂O₃, r²SCAN bound the guest too weakly, by 57% of the measured size."}, {"for": ["B as an interstitial", "C as an interstitial", "N as an interstitial", "O as an interstitial", "F as an interstitial"], "about": "r²SCAN relaxations, from a learned potential's search, with the other methods as single points on those structures, scaled to their own lattices. They're at 0 K, with one guest in a small periodic cell. A guest is kept to its named sort of site, in the bulk too, though it may prefer another. In our tests on 6 cases at interfaces, twice the area moved the lowest segregation energy by 0.04 eV on average (8% of the mean size, and at most 0.11 eV), and the change in the work of separation by 0.07 eV on average (8% of the mean size, and at most 0.18 eV). Harder searches on other potentials found a form over 0.05 eV lower, in the bulk or at the interface, in none of 20 random cases, and on the faces in 4 of 20. None of those tests had a compound wire or SiO2. An added guest in a conducting compound has many forms. The perfect crystal's energy, from which a segregation energy counts, is corrected to a cell of 432 sites, by r²SCAN's change there, in every method. Too few measurements could be compared to pass or fail our segregation energies at interfaces. Against the only one, a loosely measured enthalpy at Al's interface with Al₂O₃, r²SCAN bound the guest too weakly, by 57% of the measured size."}], "members": [{"member": "H as an interstitial", "r²SCAN": -1.64, "PBEsol": -1.51, "RPBE": -1.42}, {"member": "B as an interstitial", "r²SCAN": -4.22, "PBEsol": -4.16, "RPBE": -3.78}, {"member": "C as an interstitial", "r²SCAN": -4.2, "PBEsol": -4.04, "RPBE": -3.77}, {"member": "N as an interstitial", "r²SCAN": -3.69, "PBEsol": -3.46, "RPBE": -3.22}, {"member": "O as an interstitial", "r²SCAN": -3.61, "PBEsol": -3.33, "RPBE": -3.15}, {"member": "F as an interstitial", "r²SCAN": -2.9, "PBEsol": -2.66, "RPBE": -2.37}], "agreement": {"margin": 0.05, "all methods": {"on_each_member's_sign": {"agree": 6, "disagree": 0}, "on_each_pair's_order": {"agree": 14, "disagree": 0, "too_close_to_tell": 1}}, "PBEsol against r²SCAN": {"on_each_member's_sign": {"agree": 6, "disagree": 0}, "on_each_pair's_order": {"agree": 14, "disagree": 0, "too_close_to_tell": 1}, "mean_difference": 0.183, "mean_absolute_difference_as_percent_of_the_mean_size": 5.4, "mean_absolute_difference_in_changes_between_members_as_percent_of_their_mean_size": 8.9}, "RPBE against r²SCAN": {"on_each_member's_sign": {"agree": 6, "disagree": 0}, "on_each_pair's_order": {"agree": 14, "disagree": 0, "too_close_to_tell": 1}, "mean_difference": 0.425, "mean_absolute_difference_as_percent_of_the_mean_size": 12.6, "mean_absolute_difference_in_changes_between_members_as_percent_of_their_mean_size": 10.0}}}, {"quantity": "change in the ideal work of separation, in eV for each guest, when the interface is parted into two free faces, with the guest on the face of the wire", "methods_and_checks": ["r²SCAN relaxations, from a learned potential's search, with the other methods as single points on those structures, scaled to their own lattices. They're at 0 K, with one guest in a small periodic cell. A guest is kept to its named sort of site, in the bulk too, though it may prefer another. In our tests on 6 cases at interfaces, twice the area moved the lowest segregation energy by 0.04 eV on average (8% of the mean size, and at most 0.11 eV), and the change in the work of separation by 0.07 eV on average (8% of the mean size, and at most 0.18 eV). Harder searches on other potentials found a form over 0.05 eV lower, in the bulk or at the interface, in none of 20 random cases, and on the faces in 4 of 20. None of those tests had a compound wire or SiO2. An added guest in a conducting compound has many forms. This sort missed its lab check, of the sign of a guest's effect on adhesion. With the guest in the lowest form that counted on either face, r²SCAN (in some cases r²SCAN+rVV10) had the right sign in 12 of 13 cases where it lowers a measured adhesion, and in 6 of 11 where it raises one (3 of 11 before we found values on oxides' faces unsound, and stopped counting them). With the guest kept on the wire's face those were 9 of 13 and 9 of 11. Most of the measurements are loose, and a bare face can be far more reactive than a real one."], "members": [{"member": "H as an interstitial", "note": "In r²SCAN, on the faces, the cell without the guest is magnetic, which may be an artefact. The clean IrAl parts more easily within itself, so this isn't where the joint would break, and its own atoms may also gain by staying on the other face.", "r²SCAN": -0.81, "PBEsol": -0.74, "RPBE": -0.76}, {"member": "B as an interstitial", "note": "In r²SCAN, on the faces, the cell without the guest is magnetic, which may be an artefact. The clean IrAl parts more easily within itself, so this isn't where the joint would break, and its own atoms may also gain by staying on the other face.", "r²SCAN": -0.11, "PBEsol": 0.13, "RPBE": 0.12}, {"member": "C as an interstitial", "note": "In r²SCAN, on the faces, the cell without the guest is magnetic, which may be an artefact. The clean IrAl parts more easily within itself, so this isn't where the joint would break, and its own atoms may also gain by staying on the other face.", "r²SCAN": 0.62, "PBEsol": 0.69, "RPBE": 0.56}, {"member": "N as an interstitial", "note": "In r²SCAN, on the faces, the cell without the guest is magnetic, which may be an artefact. The clean IrAl parts more easily within itself, so this isn't where the joint would break, and its own atoms may also gain by staying on the other face.", "r²SCAN": 0.82, "PBEsol": 0.91, "RPBE": 0.74}, {"member": "O as an interstitial", "note": "In r²SCAN, on the faces, the cell without the guest is magnetic, which may be an artefact. The clean IrAl parts more easily within itself, so this isn't where the joint would break, and its own atoms may also gain by staying on the other face.", "r²SCAN": -0.06, "PBEsol": -0.1, "RPBE": -0.25}, {"member": "F as an interstitial", "note": "In r²SCAN, on the faces, the cell without the guest is magnetic, which may be an artefact. The clean IrAl parts more easily within itself, so this isn't where the joint would break, and its own atoms may also gain by staying on the other face.", "r²SCAN": -2.4, "PBEsol": -2.47, "RPBE": -2.84}], "agreement": {"margin": 0.05, "all methods": {"on_each_member's_sign": {"agree": 5, "disagree": 1}, "on_each_pair's_order": {"agree": 14, "disagree": 0, "too_close_to_tell": 1}}, "PBEsol against r²SCAN": {"on_each_member's_sign": {"agree": 5, "disagree": 1}, "on_each_pair's_order": {"agree": 14, "disagree": 0, "too_close_to_tell": 1}, "mean_difference": 0.06, "mean_absolute_difference_as_percent_of_the_mean_size": 12.0, "mean_absolute_difference_in_changes_between_members_as_percent_of_their_mean_size": 9.5}, "RPBE against r²SCAN": {"on_each_member's_sign": {"agree": 5, "disagree": 1}, "on_each_pair's_order": {"agree": 14, "disagree": 0, "too_close_to_tell": 1}, "mean_difference": -0.0817, "mean_absolute_difference_as_percent_of_the_mean_size": 21.8, "mean_absolute_difference_in_changes_between_members_as_percent_of_their_mean_size": 20.0}}}, {"quantity": "change in the ideal work of separation, in eV for each guest, when the interface is parted into two free faces, with the guest on the face of the other material", "methods_and_checks": ["r²SCAN relaxations, from a learned potential's search, with the other methods as single points on those structures, scaled to their own lattices. They're at 0 K, with one guest in a small periodic cell. A guest is kept to its named sort of site, in the bulk too, though it may prefer another. In our tests on 6 cases at interfaces, twice the area moved the lowest segregation energy by 0.04 eV on average (8% of the mean size, and at most 0.11 eV), and the change in the work of separation by 0.07 eV on average (8% of the mean size, and at most 0.18 eV). Harder searches on other potentials found a form over 0.05 eV lower, in the bulk or at the interface, in none of 20 random cases, and on the faces in 4 of 20. None of those tests had a compound wire or SiO2. An added guest in a conducting compound has many forms. This sort missed its lab check, of the sign of a guest's effect on adhesion. With the guest in the lowest form that counted on either face, r²SCAN (in some cases r²SCAN+rVV10) had the right sign in 12 of 13 cases where it lowers a measured adhesion, and in 6 of 11 where it raises one (3 of 11 before we found values on oxides' faces unsound, and stopped counting them). With the guest kept on the wire's face those were 9 of 13 and 9 of 11. Most of the measurements are loose, and a bare face can be far more reactive than a real one."], "members": [{"member": "H as an interstitial", "note": "In r²SCAN, on the faces, the cell without the guest is magnetic, which may be an artefact. The clean IrAl parts more easily within itself, so this isn't where the joint would break, and its own atoms may also gain by staying on the other face.", "r²SCAN": -1.52, "PBEsol": -1.38, "RPBE": -1.42}, {"member": "B as an interstitial", "note": "In r²SCAN, on the faces, the cell without the guest is magnetic, which may be an artefact. The clean IrAl parts more easily within itself, so this isn't where the joint would break, and its own atoms may also gain by staying on the other face.", "r²SCAN": 0.01, "PBEsol": 0.54, "RPBE": 0.21}, {"member": "C as an interstitial", "note": "In r²SCAN, on the faces, the cell without the guest is magnetic, which may be an artefact. The clean IrAl parts more easily within itself, so this isn't where the joint would break, and its own atoms may also gain by staying on the other face.", "r²SCAN": -0.99, "PBEsol": -0.61, "RPBE": -0.91}, {"member": "N as an interstitial", "note": "In r²SCAN, on the faces, the cell without the guest is magnetic, which may be an artefact. The clean IrAl parts more easily within itself, so this isn't where the joint would break, and its own atoms may also gain by staying on the other face.", "r²SCAN": -2.17, "PBEsol": -1.98, "RPBE": -2.2}, {"member": "O as an interstitial", "note": "In r²SCAN, on the faces, the cell without the guest is magnetic, which may be an artefact. The clean IrAl parts more easily within itself, so this isn't where the joint would break, and its own atoms may also gain by staying on the other face.", "r²SCAN": -2.84, "PBEsol": -2.81, "RPBE": -2.85}, {"member": "F as an interstitial", "note": "In r²SCAN, on the faces, the cell without the guest is magnetic, which may be an artefact. The clean IrAl parts more easily within itself, so this isn't where the joint would break, and its own atoms may also gain by staying on the other face.", "r²SCAN": -3.97, "PBEsol": -3.94, "RPBE": -4.0}], "agreement": {"margin": 0.05, "all methods": {"on_each_member's_sign": {"agree": 5, "disagree": 0, "too_close_to_tell": 1}, "on_each_pair's_order": {"agree": 15, "disagree": 0}}, "PBEsol against r²SCAN": {"on_each_member's_sign": {"agree": 5, "disagree": 0, "too_close_to_tell": 1}, "on_each_pair's_order": {"agree": 15, "disagree": 0}, "mean_difference": 0.217, "mean_absolute_difference_as_percent_of_the_mean_size": 11.3, "mean_absolute_difference_in_changes_between_members_as_percent_of_their_mean_size": 13.8}, "RPBE against r²SCAN": {"on_each_member's_sign": {"agree": 5, "disagree": 0, "too_close_to_tell": 1}, "on_each_pair's_order": {"agree": 15, "disagree": 0}, "mean_difference": 0.0517, "mean_absolute_difference_as_percent_of_the_mean_size": 3.9, "mean_absolute_difference_in_changes_between_members_as_percent_of_their_mean_size": 6.2}}}]}